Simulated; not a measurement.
{"formula": "Y2Pt6CuB", "space_group": "R-3m", "property": "relaxed structure and formation energy", "method": {"name": "r²SCAN", "program": "our DFT code", "known_error": "On alloys and other crystals with few anions or none in our tests, it missed measured formation enthalpies by 0.05 eV per atom and volumes by 1.5% on average. Its competing phases and elements may have used any of our builds. Put on one zero, their energies agreed within 0.13 meV per atom in nine of ten, but about one magnetic run in fifty ended in another state."}, "notes": ["A learned potential took the relaxation's first steps, and DFT finished it. No distortion of lower symmetry was looked for, except any that an order of spins or orbitals brings, so the crystal may be unstable against one.", "The values with spin–orbit coupling rest on a further run, with no atom moved. All the others leave it out. In our tests on six compounds, our DFT code and VASP differed by 0.01 eV per atom on average in the coupling's effect on the formation energy.", "The hull is built from a list of measured and predicted phases of these elements, in the same method. Most of those were relaxed by a learned potential and then loosely by DFT, which in a few left the potential's cell as it was.", "In our tests the cohesive energies of 22 transition metals missed by 0.4 eV per atom on average, and a compound carries its elements' errors in proportion.", "The states at the Fermi level are averaged over about 0.1 eV.", "The formation energy is relative to hcp Y (ferromagnetic in r²SCAN, unlike the real metal; the moments lower that metal by about 40 meV per Y atom), fcc Pt, fcc Cu and α-rhombohedral B.", "Our list of phases has no other structure of this formula, so none was compared."], "values": {"formation_energy_eV_per_atom": -0.873, "energy_above_hull_meV_per_atom": 72, "cohesive_energy_eV_per_atom": 6.11, "band_gap_eV": 0.0, "states_at_fermi_level_per_eV_per_atom": 0.39, "unenhanced_sommerfeld_coefficient_mJ_per_K2_per_mol_of_atoms": 0.91, "density_g_per_cm3": 13.58, "volume_Å3_per_atom": 17.4, "magnetic_order": "none", "formation_energy_with_spin_orbit_eV_per_atom": -0.843, "band_gap_with_spin_orbit_eV": 0.0, "states_at_fermi_level_with_spin_orbit_per_eV_per_atom": 0.39, "dimensions_of_bonding": 3, "is_polar": false, "nearest_neighbours_Å": {"Pt–B": 2.1, "Pt–Cu": 2.52, "Y–Pt": 3.0}, "neighbours": {"Y": "9 Pt (6 at 3.00 and 3 at 3.22 Å), 3 Cu at 3.29 Å and 3 Y at 3.57 Å", "Pt": "1 B at 2.10 Å, 1 Cu at 2.52 Å, 6 Pt (2 at 2.70, 2 at 2.82 and 2 at 3.11 Å) and 3 Y (2 at 3.00 and 1 at 3.22 Å)", "Cu": "6 Pt at 2.52 Å and 6 Y at 3.29 Å [icosahedron]", "B": "6 Pt at 2.10 Å [BPt₆ octahedron, angles 84 to 96°]"}, "lowest_mixture_of_other_formulas": [{"formula": "Y2Pt6B", "space_group": "R-3m", "share_of_atoms": 0.836, "formation_energy_eV_per_atom": -1.05, "structure_is_from": "Alexandria"}, {"formula": "PtCu7", "space_group": "Fm-3m", "share_of_atoms": 0.114, "formation_energy_eV_per_atom": -0.088, "structure_is_from": "Alexandria"}, {"formula": "YPt2B", "space_group": "P6_222", "share_of_atoms": 0.029, "formation_energy_eV_per_atom": -1.099, "structure_is_from": "the Materials Project"}, {"formula": "YPt2", "space_group": "Cmcm", "share_of_atoms": 0.021, "formation_energy_eV_per_atom": -1.216, "structure_is_from": "our own calculations"}], "energy_above_that_mixture_meV_per_atom": 72}, "structure": {"cell": {"a": 5.518, "c": 19.79}, "sites": [["Y", "6c", 0, 0, 0.2928], ["Pt", "18h", 0.163, 0.837, 0.0998], ["Cu", "3a", 0, 0, 0], ["B", "3b", 0, 0, 0.5]], "relaxed_in": "r²SCAN", "before_relaxation": {"source": "a calculated one from the Alexandria database", "space_group": "R-3m", "cell": {"a": 5.57, "c": 19.922}, "sites": [["Y", "6c", 0, 0, 0.2929], ["Pt", "18h", 0.163, 0.837, 0.1], ["Cu", "3a", 0, 0, 0], ["B", "3b", 0, 0, 0.5]]}}, "notes_on_the_results": {"notes": ["The YPt₂ in the mixture lies 45 meV per atom below a measured form, which is in space group Fd-3m (COD 2310882).", "No lower state came from starting with parallel spins."]}, "run_times": {"relaxation_and_ground_state": ["The learned potential PET-MAD, first guess at the structure, which DFT may not use (10 atoms): 11 s on 4 vCPUs (Intel Xeon).", "Our DFT code, r²SCAN single point, 5 runs (10 atoms): from 7 s (196 k-points, light settings) to 15 s (675 k-points) on 4 vCPUs (AMD EPYC), summing to 57 s.", "Our DFT code, r²SCAN relaxation, 2 runs (10 atoms): 6 s (245 k-points, 5 steps) and 12 s (675 k-points, 4 steps) on 16 vCPUs.", "Our DFT code, r²SCAN single point with band energies (10 atoms, 245 k-points, bands at 154 k-points): 16 s on 16 vCPUs (Intel Xeon).", "Our DFT code, r²SCAN single point with density of states (10 atoms, 128 k-points, 1,024-point k-mesh for the density of states): 17 s on 4 vCPUs (AMD EPYC).", "Our DFT code, r²SCAN+SOC single point with density of states (10 atoms, 128 k-points, 1,024-point k-mesh for the density of states): 19 s on 16 vCPUs (AMD EPYC).", "Together these used 20 vCPU-minutes."]}}